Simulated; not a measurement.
{"material": "amorphous Ge₃₀Sb₈Se₃₅Te₂₇", "family": "selector and phase-change alloys", "design": {"base": "Se", "second": "Ge", "second_percent": 30, "third": "Te", "third_percent": 27, "fourth": "Sb", "fourth_percent": 8}, "nominal_atomic_percent": {"Ge": 30.0, "Sb": 8.0, "Se": 35.0, "Te": 27.0}, "method": "One cell of this glass, which learned potentials quenched from the melt and DFT then relaxed. One cell's values scatter about the glass's. The melts were cooled under a load, which was chosen to bring six trial glasses near their measured densities. So fast a quench leaves more disorder than a real glass has, and the composition may really crystallise or unmix. VASP then calculated the cells in r²SCAN+rVV10 at one k-point, without spin. A cell counts as relaxed if no force is over 0.15 eV/Å. A learned potential proposes how the ions follow a strain or a field, and directions in which it slides are pinned. That can leave one cell's modulus a fifth too high. The moduli are Voigt's averages, an upper bound. Neighbours are counted within 0.4 Å of the sum of their covalent radii but not across four-membered rings, and their means are over the atoms. The mean bond length averages each kind of bond's median. The formation energy is from the elements' crystals and molecules, whose runs had their own cutoff and k-meshes, with no correction. The electrons' responses are plain r²SCAN's. The spectrum is of independent electrons on a finer mesh, with the empty bands raised by HSE06's shift. Tauc's line is fitted where α is 100,000 to 400,000 per cm. The index is at 1550 nm, from that spectrum alone. The index leaves out the defects' absorption, below the Tauc gap or under 0.25 eV in r²SCAN. A nearly gapless cell's index can be a fifth from the others'.", "check_against_measurements": {"summary": "Against measurements on chalcogenide films and glasses, this method's mean error, and its root-mean-square error in a change, were: density 3% low and 4% (32 cases, and 1 with no value); Young's modulus 14% low and 20% (32 cases); index 7% high and 11% (18 cases); dielectric constant κ 4% high and 24% (8 cases, and 2 with no value); Tauc gap 22% low and 29% (27 cases). Over amorphous materials of all sorts, they were 1% high and 2% for 50 bond lengths, and 1% high and 13% for 53 coordination numbers. Between like materials the Tauc gap did no better than predicting no change. There were too few cases to judge dielectric constant κ. No formation energy or thermal conductivity was compared.", "properties": {"density": {"bar": "met", "least_change_taken_as_resolved": "10%"}, "Young's modulus": {"bar": "missed, with an error in a change of 20%, against a bar of 13% and 44% for predicting no change", "least_change_taken_as_resolved": "22%"}, "refractive index": {"bar": "missed, with an error in a change of 11%, against a bar of 3.5% and 22% for predicting no change", "least_change_taken_as_resolved": "13%"}, "mean bond length": {"bar": "missed, with an error in a change of 2.7% among films, against a bar of 2% and 22% for predicting no change", "least_change_taken_as_resolved": "4%"}, "mean coordination number": {"bar": "missed, with an error in a change of 13% (15% among films), against a bar of 10% and 69% for predicting no change", "least_change_taken_as_resolved": "17%"}}, "failed": {"Tauc gap, between like materials": "an error in a change of 29%, against a bar of 9% and 24% for predicting no change"}}, "atoms_in_the_cell": {"Ge": 30, "Sb": 8, "Se": 35, "Te": 27}, "density_g_per_cm3": 5.085, "youngs_modulus_gpa": 23.573, "mean_coordination": 2.68, "mean_bond_length_angstrom": 2.572, "formation_energy_ev_per_atom": -0.086, "bulk_modulus_gpa": 17.196, "shear_modulus_gpa": 9.27, "failures": [], "structure_from_the_learned_potential": {"cubic_cell_side_angstrom": 14.492, "positions_angstrom": {"Ge": [[8.502, 5.326, 0.843], [6.896, 8.278, 6.581], [3.306, 9.34, 10.497], [1.694, 7.004, 2.876], [10.617, 13.731, 4.298], [6.123, 12.422, 1.555], [8.19, 14.101, 6.275], [5.911, 12.035, 5.915], [11.474, 5.288, 6.699], [3.535, 1.252, 6.778], [13.754, 9.638, 2.365], [8.967, 5.68, 6.71], [10.688, 0.077, 9.808], [11.546, 11.708, 8.201], [12.776, 1.352, 12.997], [10.673, 6.864, 13.196], [3.12, 9.638, 4.301], [1.743, 10.891, 0.784], [0.741, 4.296, 7.284], [2.363, 13.339, 0.349], [0.283, 10.465, 8.765], [12.901, 2.214, 4.841], [2.72, 12.838, 7.645], [1.385, 2.54, 13.343], [11.755, 4.012, 10.178], [7.635, 13.272, 9.743], [5.874, 6.011, 4.363], [4.892, 12.482, 12.426], [13.553, 4.936, 11.814], [5.857, 4.097, 5.962]], "Sb": [[12.762, 13.612, 1.107], [4.719, 5.667, 1.89], [12.783, 8.373, 5.892], [4.37, 1.688, 11.0], [11.042, 8.08, 9.547], [2.493, 6.777, 12.819], [8.363, 9.343, 1.278], [4.71, 4.96, 8.265]], "Se": [[3.684, 10.921, 6.598], [9.854, 12.244, 5.944], [12.025, 6.065, 4.585], [12.887, 7.165, 12.44], [14.161, 7.362, 1.709], [7.548, 6.764, 8.362], [12.423, 13.423, 13.078], [4.588, 14.206, 8.304], [4.723, 7.623, 5.849], [14.362, 4.257, 14.0], [1.9, 8.717, 8.6], [2.737, 13.618, 12.492], [12.939, 14.311, 4.556], [1.653, 14.411, 6.206], [13.705, 11.107, 6.758], [7.227, 10.452, 7.355], [4.286, 13.937, 1.704], [1.485, 7.791, 5.091], [2.822, 3.06, 8.217], [11.575, 2.868, 6.804], [9.277, 1.107, 4.61], [13.731, 10.78, 0.278], [0.629, 2.919, 5.172], [10.748, 6.032, 0.919], [12.533, 13.968, 8.536], [2.435, 4.756, 2.847], [1.428, 12.369, 9.593], [8.731, 0.763, 8.547], [8.12, 3.508, 6.385], [9.767, 12.671, 10.849], [7.069, 7.219, 0.488], [12.973, 6.288, 8.234], [10.45, 8.848, 7.118], [10.892, 1.915, 11.397], [8.099, 3.99, 2.757]], "Te": [[7.781, 3.75, 13.436], [0.898, 0.964, 0.964], [9.238, 5.458, 11.582], [8.015, 14.252, 1.319], [6.557, 0.118, 12.007], [1.027, 11.271, 3.438], [6.362, 3.341, 9.838], [12.778, 10.239, 10.441], [1.261, 5.55, 10.58], [5.082, 11.228, 10.099], [4.921, 1.99, 4.73], [8.588, 9.396, 10.942], [3.895, 3.262, 13.385], [4.768, 7.306, 11.242], [6.248, 2.689, 1.468], [13.774, 2.557, 8.886], [3.575, 8.297, 1.587], [8.321, 7.17, 4.542], [11.555, 9.805, 3.666], [11.096, 1.568, 1.063], [10.065, 9.468, 13.241], [6.268, 10.71, 14.089], [6.36, 10.701, 3.517], [1.625, 9.509, 12.45], [12.306, 3.457, 2.628], [10.052, 12.421, 1.958], [0.638, 1.305, 11.131]]}}, "structure_relaxed_by_dft": {"cubic_cell_side_angstrom": 14.514, "positions_angstrom": {"Ge": [[8.598, 5.36, 0.827], [6.884, 8.312, 6.598], [3.254, 9.334, 10.51], [1.724, 7.009, 2.807], [10.637, 13.762, 4.249], [6.185, 12.339, 1.518], [8.158, 14.085, 6.298], [5.907, 12.044, 5.818], [11.446, 5.224, 6.638], [3.536, 1.221, 6.842], [13.709, 9.636, 2.426], [8.96, 5.65, 6.748], [10.751, 0.098, 10.011], [11.479, 11.733, 8.327], [12.911, 1.427, 13.116], [10.723, 6.919, 13.17], [3.102, 9.659, 4.265], [1.681, 10.917, 0.856], [0.707, 4.417, 7.349], [2.376, 13.377, 0.436], [0.227, 10.493, 8.796], [12.884, 2.26, 4.838], [2.749, 12.809, 7.677], [1.457, 2.645, 13.357], [11.804, 3.989, 10.171], [7.782, 13.185, 9.844], [5.874, 6.028, 4.33], [4.781, 12.495, 12.46], [13.558, 4.952, 11.831], [5.842, 4.098, 5.923]], "Sb": [[12.882, 13.588, 1.101], [4.8, 5.666, 1.802], [12.79, 8.347, 5.944], [4.364, 1.703, 10.982], [11.053, 8.136, 9.593], [2.434, 6.74, 12.879], [8.403, 9.38, 1.113], [4.711, 4.925, 8.271]], "Se": [[3.676, 10.902, 6.595], [9.835, 12.262, 5.866], [11.964, 6.097, 4.55], [12.927, 7.215, 12.385], [14.157, 7.365, 1.727], [7.498, 6.761, 8.359], [12.749, 13.478, 13.07], [4.619, 14.179, 8.345], [4.728, 7.673, 5.825], [14.449, 4.38, 14.02], [1.815, 8.728, 8.603], [2.626, 13.658, 12.567], [12.942, 14.381, 4.59], [1.654, 14.394, 6.266], [13.58, 11.131, 6.84], [7.256, 10.486, 7.326], [4.432, 13.955, 1.633], [1.515, 7.763, 5.026], [2.834, 3.051, 8.263], [11.523, 2.816, 6.784], [9.158, 1.015, 4.523], [13.659, 10.762, 0.325], [0.545, 3.069, 5.208], [10.852, 6.081, 0.866], [12.602, 13.928, 8.787], [2.487, 4.764, 2.694], [1.415, 12.382, 9.615], [8.845, 0.671, 8.663], [8.105, 3.49, 6.376], [9.809, 12.847, 11.232], [7.153, 7.232, 0.395], [12.934, 6.198, 8.188], [10.477, 8.864, 7.155], [10.956, 1.966, 11.521], [8.229, 4.057, 2.794]], "Te": [[7.803, 3.768, 13.473], [0.985, 1.107, 0.959], [9.236, 5.484, 11.614], [8.081, 14.134, 1.24], [6.494, 0.064, 11.997], [0.93, 11.303, 3.503], [6.4, 3.193, 9.71], [12.765, 10.338, 10.524], [1.257, 5.554, 10.597], [5.04, 11.209, 10.127], [4.881, 1.967, 4.77], [8.624, 9.453, 10.835], [3.957, 3.41, 13.32], [4.696, 7.282, 11.246], [6.265, 2.84, 1.613], [13.816, 2.531, 8.882], [3.585, 8.38, 1.573], [8.308, 7.167, 4.603], [11.515, 9.821, 3.745], [11.132, 1.495, 1.071], [10.099, 9.538, 13.175], [6.211, 10.687, 14.016], [6.351, 10.609, 3.479], [1.613, 9.505, 12.486], [12.298, 3.453, 2.598], [10.194, 12.399, 1.907], [0.699, 1.364, 11.112]]}}, "run_times": ["melt and quench on a learned NEP in LAMMPS, and an anneal on PET-MAD-S 1.6, 6 runs (100 atoms): 1,046 to 1,083 s each on 4 vCPUs (AMD EPYC).", "r²SCAN+rVV10 relaxation in VASP, 6 runs (100 atoms): 507 to 1,237 s each on 16 vCPUs (AMD EPYC, Intel Xeon).", "r²SCAN response to a field in VASP, 4 runs (100 atoms): 1,063 to 3,052 s each on 16 vCPUs (AMD EPYC, Intel Xeon).", "r²SCAN+rVV10 force constants in VASP, 4 runs (100 atoms): 434 to 677 s each on 16 vCPUs (AMD EPYC, Intel Xeon).", "r²SCAN+rVV10 elastic constants in VASP, 6 runs (100 atoms): 702 to 1,998 s each on 16 vCPUs (AMD EPYC, Intel Xeon).", "HSE06 levels in VASP, 4 runs (100 atoms): 162 to 275 s each on 16 vCPUs (AMD EPYC, Intel Xeon).", "r²SCAN optical spectrum in VASP, 4 runs (100 atoms): 510 to 603 s each on 16 vCPUs (AMD EPYC, Intel Xeon)."]}